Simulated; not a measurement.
{"formula": "SrTeO3", "space_group": "P2_1/c", "property": "large polarons", "method": {"name": "r²SCAN, by Fröhlich's model and Feynman's solution of it, from the band masses, the Born charges and the vibrations at Γ", "program": "dft", "known_error": "In our tests on six simple semiconductors and halides, the electrons' coupling lay within 20% of the value that follows from measurements in five (listed by Devreese, arXiv:cond-mat/0004497) and was half of it in CuCl (whose measured phonon we took from memory), and holes, edges of d or f bands and compounds of Pb, Bi or Po weren't tested."}, "notes": ["Spin–orbit coupling is left out. Where an edge is made of the levels of Te, other than s levels, it can change that carrier's mass severalfold, and the other values change with the mass.", "Masses are in electron masses, at the polar phonons' energy from each band edge, and α is the Fröhlich coupling. The model leaves out short-range forces, which can trap a carrier whatever its α.", "Here k is in the reciprocal vectors of the cell that is given.", "The remaining notes are on the crystal's structure and ground state.", "The gap in r²SCAN is typically 20 to 30% too narrow, by our tests."], "structure": {"cell": {"a": 6.796, "b": 7.237, "c": 8.719, "beta": 126.77}, "sites": [["Sr", "4e", 0.1389, 0.1286, 0.3694], ["Te", "4e", 0.3723, 0.669, 0.6052], ["O", "4e", 0.0884, 0.6836, 0.9801], ["O", "4e", 0.2222, 0.0296, 0.9371], ["O", "4e", 0.3937, 0.5901, 0.819]], "relaxed_in": "r²SCAN", "starting_structure": "a calculated one from the Materials Project"}, "values": {"electron_frohlich_coupling": 4.37, "electron_polaron_binding_meV": 202, "electron_polaron_mass_m_e": null, "hole_frohlich_coupling": 7.49, "hole_polaron_binding_meV": null, "hole_polaron_mass_m_e": null, "mean_longitudinal_polar_phonon_meV": 43}, "ground_state": {"method": "r²SCAN", "program": "dft", "energy_above_hull_meV_per_atom": 0, "magnetic_order": "none"}, "notes_on_the_results": {"notes": ["ε∞ is 3.45 and ε₀ is 9.22, and 1/ε∞ − 1/ε₀, as a mean over directions, is 0.181. The longitudinal polar modes that screen most lie between 19 and 97 meV. One mean stands for them only roughly.", "Electrons, at Γ: the conductivity mass is 1.3, and α uses ⟨√m⟩² = 1.7. Summed over the polar modes, α is 4.37, and with a mean phonon of 43 meV the length √(ħ/2mω) is 7.2 Å. The polaron is bound by 202 meV, and its mass is 5.3. With the band's anisotropy, the coupling adds to the polaron's mass, to first order, as α = 5.54 would in a round band. By direction and band, the masses run from about 0.80 to 8.0 or more, so one mass stands for them only roughly. The polaron's mass counts as no value, since at so strong a coupling it rises steeply with any error in α, and the carrier may trap itself.", "Holes, at the zone-boundary point k = (0.5, 0.5, −0.5): the conductivity mass is 4.9, and α uses ⟨√m⟩² = 5.1, over 2 bands. Summed over the polar modes, α is 7.49, and with a mean phonon of 44 meV the length √(ħ/2mω) is 4.2 Å. The polaron is bound by 386 meV, and its mass is 130. With the band's anisotropy, the coupling adds to the polaron's mass, to first order, as α = 8.57 would in a round band. The bands' mixing, which is left out, would make the polaron heavier. By direction and band, the masses run from about 2.1 to 16 or more, so one mass stands for them only roughly. The polaron's binding and mass count as no value, since so strongly coupled a carrier may well trap itself and hop, which a large polaron's model doesn't describe.", "Each band within 0.12 eV of an edge is calculated out to 0.4 Å⁻¹ from it, and interpolated smoothly between the calculated directions. The conductivity mass is from the carriers' mean squared speed in those bands, by Boltzmann's weights. Their kT is set to two fifths of the phonons' energy, so that a parabolic band's current would be carried at that energy.", "For the coupling and the range of masses, a band is taken as a parabola in each direction, which understates α and the polaron's mass where it flattens further out. Where it doesn't reach the phonons' energy, the parabola is fitted where it comes nearest to that, and is rough. In the coupling, a split-off band counts by its Boltzmann factor at 300 K, or is left out if it's over 0.04 eV away and flat in some direction. A polaron's mass is the conductivity mass times the factor that Feynman's whole solution gives for the ellipsoid that best fits its band."]}, "run_times": {"this_property": ["r²SCAN DFPT Γ-point phonons, permittivity and Born charges with their ground state (20 atoms, 36 k-points, 4×4×4 k-mesh for the field's response in a reduced basis): 5.8 min on 16 vCPUs (AMD EPYC).", "r²SCAN single point with band energies, 2 runs (20 atoms, 36 k-points, bands at 105 k-points): 16 to 17 s each on 16 vCPUs (AMD EPYC).", "Together these used 1.7 vCPU-hours."]}}